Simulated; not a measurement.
{"formula": "NbRhIrZn", "space_group": "I-4m2", "property": "Mössbauer parameters", "of": {"nucleus": "193Ir"}, "method": {"name": "r²SCAN", "program": "dft", "known_error": "These runs use's own PAW data, which differ from the ground state's."}, "notes": ["Spin–orbit coupling is left out, which can move the gradients at and beside Ir. In our tests it moved some heavy elements' by next to nothing, and Bi's in Bi₂Se₃ by over half."], "structure": {"cell": {"a": 4.081, "c": 7.064}, "sites": [["Nb", "2a", 0, 0, 0], ["Rh", "2c", 0, 0.5, 0.25], ["Ir", "2d", 0, 0.5, 0.75], ["Zn", "2b", 0, 0, 0.5]], "relaxed_in": "r²SCAN", "starting_structure": "a calculated one from the Alexandria database"}, "values": {"sites": {"Ir": {"isomer_shift_mm_per_s": 0.65, "quadrupole_splitting_mm_per_s": 1.16, "Vzz_1e21_V_per_m2": 7.51, "asymmetry": 0, "Vzz_axis": "along c"}}}, "ground_state": {"method": "r²SCAN", "program": "dft", "energy_above_hull_meV_per_atom": 0, "magnetic_order": "none"}, "notes_on_the_results": {"notes": ["The parameters are for atoms at rest. Velocities are for the γ ray of 73 keV. The splitting has the sign of eQVzz, for the ground level's tabulated quadrupole moment Q of +751 mb (Stone, IAEA, INDC(NDS)-0833, 2021).", "By Löwdin's projections in the DFT code, Ir's d orbitals hold 8.09 electrons, and dxy + dx²−y² − (dxz + dyz)/2 − dz² is −0.04, with z along the axis of Vzz. These counts move charge from anions to cations, so they compare only between sites with like neighbours, and to about 0.03 electron. A positive imbalance makes Vzz more positive, but uneven p orbitals, which aren't counted, often outweigh it.", "The isomer shift is against Ir metal, from the density at the nucleus by a straight line that is fitted to the measured shifts of 7 sites. So few sites make the known error itself unsure, and five of them are complex ions, which we calculated in salts of our own choice."]}, "run_times": {"this_property": ["r²SCAN single point with electric field gradients (4 atoms, 18,000 k-points): 1.8 min on 4 vCPUs (Intel Xeon).", "r²SCAN single point with electric field gradients on a coarser k-mesh as a check (4 atoms, 6,400 k-points): 48 s on 4 vCPUs (Intel Xeon).", "r²SCAN single point (4 atoms, 3,888 k-points): 25 s on 4 vCPUs (AMD EPYC).", "Together these used 12 vCPU-minutes."]}}